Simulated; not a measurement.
{"formula": "SiSe", "space_group": "Cmc2_1", "property": "band gap under pressure", "method": {"name": "r²SCAN+rVV10, from cells of slightly less and more volume with the shape and atoms relaxed, at 0 K", "program": "dft", "known_error": "In our tests of r²SCAN on nine mostly stiff crystals without moments, the gap's dE/d ln V was on average 1.0 eV from the measured one and its dE/dP 7 meV per GPa, though a soft crystal's error per GPa can be many times that."}, "notes": ["Its molecules, chains or layers are only weakly bound to one another, so the modulus, and any slope per GPa, is rough."], "caution": "Some of these results are doubtful; see the notes after them.", "structure": {"cell": {"a": 3.506, "b": 14.032, "c": 3.967}, "sites": [["Si", "4a", 0, 0.0457, 0], ["Se", "4a", 0, 0.3493, 0.4433]], "relaxed_in": "r²SCAN+rVV10", "starting_structure": "a calculated one from the Alexandria database"}, "values": {"gap_slope_with_pressure_meV_per_GPa": null, "gap_slope_with_log_volume_eV": null, "least_direct_gap_slope_with_log_volume_eV": null, "hydrostatic_bulk_modulus_GPa": 23.3}, "ground_state": {"method": "r²SCAN+rVV10", "program": "dft", "energy_above_hull_meV_per_atom": 47, "band_gap_eV": 0.61, "magnetic_order": "none"}, "notes_on_the_results": {"notes": ["With 2% less and more volume (steps of 0.02 in ln V), and the shape and atoms relaxed, the pressure changes by +0.51 and −0.42 GPa, which is a bulk modulus of 23.3 GPa. Each 1% of volume changes a by 0.06%, b by 0.77% and c by 0.17%.", "The r²SCAN+rVV10 gap changes by +54 meV when squeezed and by −31 meV when stretched. Those make no single slope. The squeezed side alone gives a dE/d ln V of −2.68 eV and the stretched side −1.54, and neither counts as a result.", "The least direct gap changes by +74 meV when squeezed and by −52 meV when stretched. Those make no single slope. The squeezed side alone gives a dE/d ln V of −3.71 eV and the stretched side −2.60, and neither counts as a result.", "The remaining notes are on the crystal's structure and ground state.", "At its size, the gap in r²SCAN+rVV10 is typically 20 to 40% too narrow, by our tests, and can be under half the real one."]}, "run_times": {"this_property": ["r²SCAN+rVV10 relaxation in a fixed cell, 5 runs (4 atoms, 450 k-points): from 16 s (1 step) to 41 s (4 steps) on 4 vCPUs (AMD EPYC), summing to 2.3 min.", "r²SCAN+rVV10 relaxation in a fixed cell (4 atoms, 450 k-points, 1 step): 8 s on 16 vCPUs (AMD EPYC).", "r²SCAN+rVV10 single point with band energies, 3 runs (4 atoms, 216 k-points, bands at 74 k-points): 9 to 10 s each on 4 vCPUs (AMD EPYC), summing to 29 s.", "Together these used 13 vCPU-minutes."]}}